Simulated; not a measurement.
{"title": "Selective deposition: binding and first reactions of Mo(cht)(CO)₃ [tricarbonyl(cycloheptatriene)molybdenum] on bare C54-TiSi₂(001)", "notation": "A star marks what is bound to the surface. cht is cycloheptatriene and CO is carbonyl.", "series": [{"series": "Selective deposition: Mo(cht)(CO)₃ [tricarbonyl(cycloheptatriene)molybdenum] on each surface", "what_changes": "the surface"}, {"series": "Selective deposition: each precursor on bare C54-TiSi₂(001)", "what_changes": "the precursor"}], "method": {"slab": "The slab was cut from the bulk crystal, with 4 atomic layers. The lowest 2 are held at the bulk's places. For this record DFT relaxed all but the 48 held atoms of the slab's 96 (Ti₃₂Si₆₄), in a periodic cell of 12.55 by 12.62 Å at 98° (1.57 nm²) that is 27.5 Å high.", "dft": "Plane-wave PAW DFT, with a cutoff of 540 eV (around which the plane waves fade out), a 3×3 mesh of k-points centred on Γ, Gaussian smearing of 0.2 eV and a dipole correction. Each gas is one molecule in a box, at the same cutoff. Structures were converged on r²SCAN+rVV10's own forces, to 0.03 eV/Å unless a doubt says otherwise, by our optimiser, in which a learned potential only chooses the next point. Each energy is then a single point with a search for lower electronic states, magnetic ones included. The values in optB88-vdW, rev-vdW-DF2 and RPBE are such single points on r²SCAN+rVV10's structures, and not those methods' own minima or saddles. RPBE has no dispersion term, so can put a state that dispersion binds, as it does a large adsorbed molecule, far too high.", "search_for_poses": "Poses of the whole molecule were proposed by the learned potential PET-MAD-S 1.6.0 and another learned potential, from 240 starts and by brief heating. DFT relaxed 7 of the lowest. The bound state is the lowest that stayed whole, of those and of the reactions' own starts, and a lower one may exist.", "search_for_reactions": "The sorts of reaction were chosen by rule, from the molecule's groups and the face's sites. Each was searched with the potential PET-MAD (PET-MAD-S 1.6, learned from r²SCAN without spin), with D3(BJ) added, from many docked starts at a few sites of each kind and from the lowest poses, by climbing from half-made bonds and by driving them. DFT followed the likeliest paths of the likeliest sorts, going by their tops and by how firmly their products are held. A product is its own path's, and a lower one may lie at another site. A saddle has a negative curvature in DFT, and was followed down on both sides. No barrier was searched for between the gas, the bound state and a path's own start. A lower path, or another reaction altogether, may exist.", "warnings": "The optimiser's points go through the program's interface for dynamics, which can warn of a trajectory's energy whenever the search jumps to an unrelated structure. A real change of electronic state at a given structure shows against its single point, and is then listed as a doubt.", "states": "All of these are r²SCAN+rVV10's, unless a key names another method. An atom's number is its place in the cell, and a bonded neighbour is any atom within about 1.3 times the sum of the covalent radii, which at a saddle can be a mere contact. Energies count from the surface before the step, with any arriving gas far away. An imaginary wavenumber is from DFT's curvature along a direction that the optimiser's model gave, so its size is a lower limit. Atoms' moments are Hirshfeld's. Where a molecule has no bound empty level, its LUMO is a state of its box. The dipole is the whole cell's, and is positive where its positive end is on top. Lists of vibrations hold the other atoms still, and so can give a smaller imaginary one. Positions are those of the molecule and the atoms that hold it, with the vacuum along +z."}, "known_errors": ["This method's transition states missed our check against measurements: r²SCAN+rVV10 put 18 of 19, mostly of small molecules on silicon and metals, lower against the gas than experiments do, and was off by 0.38 eV on average (76% of their mean size, or 3.7 decades in a rate at 250 °C), and rev-vdW-DF2 by 0.30 eV (59%). A second check judged r²SCAN+rVV10's mean errors by pass marks that we fixed beforehand. Its measurements are mostly of small molecules, and its desorptions mostly of weakly bound ones, near 200 K. The 55 free-energy barriers to desorption from metals were 22% off, mostly too high, which passes, but is no better than guessing one value for all (rev-vdW-DF2 was 30% off, mostly too low, and misses). Without Au and Ag r²SCAN+rVV10's error is 32%, which would miss. The 31 on bare oxides and graphite were 18% off, which passes (rev-vdW-DF2 was 29% off, and misses). The 20 prefactors of desorption were 1.5 decades off, mostly too high, which only just passes, but is no better than guessing one value for all. The 16 free-energy barriers to a first reaction on metals were 26% off, mostly too low, which misses (rev-vdW-DF2 was 26% off, mostly too low, and misses). The 14 free-energy barriers to a layer's decomposition on metals were 51% off, mostly too high, which misses, and is no better than guessing one value for all (rev-vdW-DF2 was 50% off, and misses). The worst was four times too high, in a perfect layer that left its fragments no free site, and 3 more layers gave no value. The 10 chances that a precursor reacts at a collision were 4.2 decades off, too high in 8, which misses, and is no better than guessing one value for all (rev-vdW-DF2 was 4.0 decades off, too high in 8, and misses). About half of those references are our estimates from the dose that saturates a face, whereas the calculation is for its best site. The 12 chances that H₂ or CH₄ reacts at a collision with a metal were 1.6 decades off, too high in 12, which passes (rev-vdW-DF2 was 1.0 decades off, too high in 10, and passes). The 43 full layers' densities were 27% off, which misses. On metals the outcome was right for 42 of 43 molecules that react on heating, and 18 of 27 that leave whole, which misses. Another 5 of its slowest cases hadn't ended. No rate was checked for a precursor of Mo, Ru or Hf, on a native oxide, or for any precursor on a layer.", "In r²SCAN+rVV10, 39 bound states moved by 0.02 eV on average (1% of the binding), and by 0.2 eV at most. The tops of 34 fastest reactions moved by 0.11 eV (11% of the barrier): four were lower by 0.1 to 0.5 eV, and three were higher, the worst by 0.8 and 1.2 eV. Once a slower reaction's top fell by 0.5 eV, which made it the fastest. Both searches share their potentials and their rules for sites, so they can miss the same path.", "Outside the rates, energies are electronic ones, extrapolated to no smearing, with no zero-point, thermal or entropy terms and no spin–orbit coupling. They hold for this slab and coverage, and the slab's size wasn't varied for this case.", "The face is one ideal slab, without steps, defects or impurities other than any that its description names, and it carries one such molecule in each cell.", "These are calculated steps on ideal slabs, and no forecast of whether or where a film grows, even where the methods agree. A rule that we built on such steps called 22 of 50 published cases of selective deposition rightly (44%), where always saying “no selectivity” gets 25.", "The TiSi₂(001) slab isn't in its lowest form. The values here count from the slab as it was prepared, unless they say otherwise. We didn't test whether a state has taken a lower form."], "doubts": ["Some of these results are doubtful; see the notes after them."], "binding": {"value": {"quantity": "adsorption energy, which is negative where it binds. With its sign turned it's the barrier to desorption, if none lies in the way of adsorption", "eV": {"r²SCAN+rVV10": -3.21, "optB88-vdW": -2.99, "rev-vdW-DF2": -2.98, "RPBE": -0.58}, "agreement": "The slab's 3 methods with dispersion agree on the sign, and span 0.23 eV, or 7% of r²SCAN+rVV10's value. RPBE, without dispersion, has the same sign as r²SCAN+rVV10."}, "relaxed_poses_above_the_lowest_in_r²SCAN+rVV10_eV": "0.00 (it reacted), 0.08 (it reacted), 0.18 (it reacted), 0.25, 0.34, 0.39, 0.63. These are the relaxations' own energies, before any search for a lower magnetic state.", "held_by": "2 bonds between its Mo and the face's Si, 3 bonds between its C and the face's Ti, 3 bonds between its O and the face's Ti and 1 bond between its C and the face's Si", "shortest_distances_Å": {"its Mo to the face's Si": 2.52, "its C to the face's Ti": 2.24, "its O to the face's Ti": 2.24}, "its_most_stretched_bond": "Mo–C, by 79%", "states": {"the surface alone": {"bonded_neighbours_Å": {"Si83": "Si95 2.50, Si57 2.60, Si89 2.72, Si93 2.83, Ti51 2.55, Ti79 2.70, Ti75 2.79, Ti73 2.80", "Si89": "Si65 2.43, Si85 2.51, Si83 2.72, Ti75 2.58, Ti54 2.61, Ti73 2.77, Ti78 2.86"}, "bader_charges_e": {"Si83": -0.58, "Si89": -0.66}, "work_function_eV": 3.84, "dipole_e_Å": 0.05}, "the free molecule": {"bonded_neighbours_Å": {"Mo97": "9 C at 1.97 to 2.45"}, "bader_charges_e": {"Mo97": 1.34}, "homo_lumo_gap_eV": {"r²SCAN+rVV10": 2.43}}, "the bound molecule": {"bonded_neighbours_Å": {"Si83": "Si57 2.41, Si93 2.53, Si89 2.87, C117 2.43, Mo97 2.52, Ti51 2.53, Ti73 2.67, Ti79 2.72, Ti75 2.97", "Si89": "Si65 2.46, Si85 2.58, Si83 2.87, Ti54 2.54, Ti78 2.69, Ti75 2.75, Ti73 2.98, Mo97 2.58", "Mo97": "C117 1.94, C113 2.00, C115 2.01, C104 2.38, C103 2.56, Si83 2.52, Si89 2.58"}, "bader_charges_e": {"Si83": -0.36, "Si89": -0.47, "Mo97": 1.11, "sum over the atoms from the gas": -1.49}, "work_function_eV": 3.86, "dipole_e_Å": 0.0}}, "vibrations": {"method": "r²SCAN+rVV10, harmonic, with imaginary wavenumbers written as negative", "moving_atoms": "C10H8MoO3Si2", "zero_point_energy_less_the_reactants_eV": -0.06, "wavenumbers_per_cm": [3137, 3134, 3116, 3088, 3063, 3047, 3013, 2926, 1761, 1723, 1644, 1638, 1553, 1484, 1458, 1449, 1428, 1382, 1362, 1266, 1258, 1217, 1189, 1100, 992, 978, 968, 925, 909, 882, 859, 834, 801, 747, 724, 677, 581, 560, 545, 545, 508, 480, 466, 455, 423, 409, 403, 393, 379, 375, 346, 339, 296, 244, 233, 221, 212, 203, 201, 193, 180, 162, 150, 139, 127, 118, 103, 94, 88, 70, 65, 58]}, "positions_Å": "Ti73 0.57 2.32 12.49; Ti75 -3.18 5.47 12.50; Ti78 -4.07 0.79 12.54; Ti79 1.30 7.04 12.55; Si83 -0.28 4.84 12.33; Si89 -2.36 2.85 12.40; Mo97 -1.28 3.94 14.47; C98 -3.32 3.45 17.11; C99 -4.61 3.48 16.36; C100 -5.12 2.58 15.49; C101 -4.51 1.38 14.98; C102 -3.17 1.05 15.06; C103 -2.07 1.78 15.60; C104 -2.07 2.91 16.46; H105 -3.11 4.46 17.47; H106 -3.49 2.86 18.03; H107 -5.27 4.30 16.62; H108 -6.15 2.74 15.18; H109 -5.20 0.57 14.72; H110 -2.91 0.03 14.76; H111 -1.14 1.22 15.57; H112 -1.20 2.98 17.10; C113 -2.87 5.13 14.68; O114 -3.75 5.92 14.68; C115 0.36 2.80 14.67; O116 1.33 2.11 14.68; C117 -0.18 5.52 14.65; O118 0.54 6.49 14.58"}, "reactions": [{"sort": "scission of one of its C–H bonds", "equation": "Mo(cht)(CO)₃ → C₁₀H₇MoO₃* + H*, by C–H scission", "outcome": "All the structures that it had calculated, on any proposed path, were then linked to their near neighbours. The top that is given is the highest structure on the lowest such chain from the whole molecule to a product of this sort, perhaps at another site. That product is the one given on the surface. Any doubts or notes on a saddle or a path are the first search's.", "doubts": ["Its top is the highest structure on the lowest way through all that DFT's search calculated, and may be no true saddle.", "Some of these results are doubtful; see the notes after them."], "values": [{"quantity": "barrier, from the bound molecule to the approximate top", "eV": {"r²SCAN+rVV10": 0.74, "optB88-vdW": 0.84, "rev-vdW-DF2": 0.64, "RPBE": 0.79}, "agreement": "The slab's 3 methods with dispersion span 0.20 eV, or 27% of r²SCAN+rVV10's value."}, {"quantity": "energy of the approximate top, from the reactants apart", "eV": {"r²SCAN+rVV10": -2.47, "optB88-vdW": -2.15, "rev-vdW-DF2": -2.34, "RPBE": 0.21}, "agreement": "The slab's 3 methods with dispersion agree on the sign, and span 0.32 eV, or 13% of r²SCAN+rVV10's value. RPBE, without dispersion, has the opposite sign to r²SCAN+rVV10."}, {"quantity": "reaction energy with all the products on the surface, from the reactants apart", "eV": {"r²SCAN+rVV10": -2.81, "optB88-vdW": -2.55, "rev-vdW-DF2": -2.64, "RPBE": -0.13}, "agreement": "The slab's 3 methods with dispersion agree on the sign, and span 0.26 eV, or 9% of r²SCAN+rVV10's value. RPBE, without dispersion, has the same sign as r²SCAN+rVV10."}], "states": [{"state": "the approximate top", "lengths_Å": {"C98–H105": 1.56, "H105–Si81": 1.87, "C98–Ti77": 2.41}, "bonded_neighbours_Å": {"Ti77": "H105 1.82, C99 2.35, C98 2.41, C100 2.58, 8 Si at 2.72 to 3.02", "Si81": "H105 1.87, Si58 2.44, Si94 2.64, Si90 2.81, Ti49 2.56, Ti74 2.65, Ti77 2.73, Ti73 2.87", "C98": "H106 1.09, C99 1.42, C104 1.46, Ti77 2.41", "H105": "Ti77 1.82, Si81 1.87"}, "bader_charges_e": {"Ti77": 1.4, "Si81": -0.41, "C98": -0.11, "H105": -0.29}, "work_function_eV": 3.74, "dipole_e_Å": 0.12}, {"state": "the products together on the surface", "bonded_neighbours_Å": {"Ti77": "H105 1.90, C99 2.34, C98 2.55, C100 2.58, 8 Si at 2.71 to 3.09", "Si81": "H105 1.53, Si58 2.44, Si90 2.64, Si94 2.87, Ti49 2.55, Ti74 2.65, Ti73 2.73, Ti77 2.92", "C98": "H106 1.08, C99 1.40, C104 1.43, Ti77 2.55", "H105": "Si81 1.53, Ti77 1.90"}, "bader_charges_e": {"Ti77": 1.41, "Si81": 0.05, "C98": -0.12, "H105": -0.72}, "work_function_eV": 3.9, "dipole_e_Å": -0.02}], "vibrations_at_its_top": {"method": "r²SCAN+rVV10, harmonic, with imaginary wavenumbers written as negative", "moving_atoms": "C10H8MoO3Si4", "zero_point_energy_less_the_reactants_eV": -0.2, "wavenumbers_per_cm": [3167, 3156, 3152, 3119, 3109, 3077, 3051, 2006, 1738, 1517, 1489, 1482, 1463, 1437, 1431, 1391, 1355, 1227, 1222, 1159, 1139, 1115, 1094, 989, 980, 947, 931, 895, 889, 852, 844, 817, 814, 762, 636, 620, 607, 588, 578, 558, 539, 522, 478, 473, 450, 442, 431, 418, 416, 380, 377, 356, 319, 305, 295, 272, 266, 263, 246, 235, 230, 220, 210, 195, 186, 170, 155, 151, 142, 127, 117, 112, 97, 88, 74, 61, 53, -880]}, "positions_Å": {"the approximate top": "Ti76 5.93 8.71 12.46; Ti77 4.98 3.81 12.84; Ti79 1.28 6.97 12.54; Si81 3.28 1.73 12.36; Si87 3.88 6.37 12.44; Si92 3.10 9.10 12.54; Mo97 5.06 6.74 14.65; C98 4.12 3.41 15.05; C99 5.46 2.94 14.97; C100 6.59 3.76 14.86; C101 6.70 5.12 15.39; C102 5.90 5.65 16.44; C103 4.50 5.48 16.48; C104 3.78 4.76 15.50; H105 3.54 3.05 13.65; H106 3.39 2.66 15.35; H107 5.61 1.87 14.98; H108 7.54 3.23 14.83; H109 7.70 5.52 15.34; H110 6.37 6.31 17.16; H111 3.94 6.03 17.23; H112 2.71 4.98 15.46; C113 6.36 8.14 14.62; O114 7.10 9.08 14.60; C115 4.21 8.15 15.75; O116 3.78 9.02 16.38; C117 2.95 7.60 13.79; O118 1.83 7.25 14.41", "the products together on the surface": "Ti76 5.89 8.67 12.39; Ti77 4.83 3.92 12.84; Ti79 1.29 6.97 12.55; Si81 3.07 1.65 12.34; Si87 3.94 6.45 12.43; Si92 3.11 9.15 12.48; Mo97 5.20 6.92 14.60; C98 3.84 3.89 15.19; C99 5.05 3.19 15.05; C100 6.31 3.80 14.94; C101 6.65 5.13 15.42; C102 5.99 5.87 16.43; C103 4.57 5.92 16.55; C104 3.68 5.21 15.72; H105 3.74 2.49 13.43; H106 2.93 3.32 15.13; H107 5.02 2.11 14.98; H108 7.16 3.12 14.89; H109 7.71 5.37 15.32; H110 6.58 6.50 17.09; H111 4.15 6.59 17.29; H112 2.66 5.57 15.73; C113 6.75 8.08 14.77; O114 7.66 8.76 15.07; C115 4.44 8.50 15.54; O116 4.05 9.44 16.08; C117 2.98 7.67 13.73; O118 1.88 7.35 14.40"}, "notes_on_the_results": {"doubts": ["By the path's start, Ti76–C113, Si82–Mo97, Si82–C113, Si92–C113 and Si94–Mo97 formed, and Mo97–C113 parted too.", "By the saddle, Si83–Si95 parted too. The energies include that.", "By the path's end, Si81–Si93 parted too. The energies include that."]}}, {"sort": "scission of its Mo–CO bond", "equation": "Mo(cht)(CO)₃ → Mo(cht)(CO)₂* + CO*", "reacting_bonds": {"where_the_path's_search_began": "with only the ligand brought to a Ti atom bonded to eight Si and two Ti", "bonds_to_break": ["Mo97–C115"], "pairs_that_the_search_drew_together": ["C115–Ti73"]}, "outcome": "One saddle was found on the path. DFT relaxed another start to a lower form of the product than the path's end, and that gives the reaction energy. No way to it was joined.", "doubts": ["Some of these results are doubtful; see the notes after them."], "values": [{"quantity": "barrier, from the bound molecule to the highest saddle", "eV": {"r²SCAN+rVV10": 0.34, "optB88-vdW": 0.28, "rev-vdW-DF2": 0.27, "RPBE": 0.18}, "agreement": "The slab's 3 methods with dispersion span 0.07 eV, or 21% of r²SCAN+rVV10's value."}, {"quantity": "energy of the highest saddle, from the reactants apart", "eV": {"r²SCAN+rVV10": -2.86, "optB88-vdW": -2.71, "rev-vdW-DF2": -2.71, "RPBE": -0.39}, "agreement": "The slab's 3 methods with dispersion agree on the sign, and span 0.15 eV, or 5% of r²SCAN+rVV10's value. RPBE, without dispersion, has the same sign as r²SCAN+rVV10."}, {"quantity": "reaction energy with all the products on the surface, from the reactants apart", "eV": {"r²SCAN+rVV10": -3.8, "optB88-vdW": -3.39, "rev-vdW-DF2": -3.48, "RPBE": -0.95}, "agreement": "The slab's 3 methods with dispersion agree on the sign, and span 0.41 eV, or 11% of r²SCAN+rVV10's value. RPBE, without dispersion, has the same sign as r²SCAN+rVV10."}], "notes": ["In the potential, 3 of the 24 paths that were found reached the product with no saddle.", "In optB88-vdW the atoms' moments differ much from r²SCAN+rVV10's in the saddle.", "In rev-vdW-DF2 the atoms' moments differ much from r²SCAN+rVV10's in the saddle.", "In RPBE the atoms' moments differ much from r²SCAN+rVV10's in the saddle."], "states": [{"state": "the saddle", "is": "a saddle", "energy_eV": -2.86, "lengths_Å": {"Mo97–C115": 2.23, "C115–Ti73": 2.36}, "imaginary_wavenumber_per_cm": 324, "bonded_neighbours_Å": {"Ti73": "C115 2.36, 8 Si at 2.55 to 2.86", "Mo97": "C117 1.94, C113 1.94, C115 2.23, C104 2.35, C103 2.54, Si83 2.49, Si89 2.54", "C115": "O116 1.16, Mo97 2.23, Ti73 2.36"}, "bader_charges_e": {"Ti73": 1.29, "Mo97": 1.02, "C115": 0.68, "sum over the atoms from the gas": -1.39}, "moments_muB": {"cell": 1.12, "Ti73": 0.26, "Mo97": 0.05, "C115": 0.11}, "work_function_eV": 3.98, "dipole_e_Å": -0.1, "other_bonds_since_the_reactants": "Ti75–C113, Ti75–O114, Ti78–C101, Ti79–O118, Si83–Mo97, Si83–C117 and Si89–Mo97 formed, and Si83–Si95, Mo97–C99, Mo97–C100, Mo97–C101 and Mo97–C102 parted"}, {"state": "the products together on the surface", "bonded_neighbours_Å": {"Ti73": "O116 1.97, C115 2.18, 8 Si at 2.63 to 2.98", "Mo97": "8 C at 1.94 to 2.39, Si95 2.57, Si83 2.82", "C115": "O116 1.32, Si81 1.90, Si93 1.91, Ti73 2.18"}, "bader_charges_e": {"Ti73": 1.47, "Mo97": 0.98, "C115": -0.91}, "work_function_eV": 3.8, "dipole_e_Å": 0.07}], "notes_on_the_results": {"doubts": ["By the path's start, Si87–Si92 formed, and Si81–Si93, Si82–Si94 and Si83–Si95 parted too.", "The single point of the saddle has a force of 0.15 eV/Å, where the run that made its structure had 0.03. That run had no spin, and the single point has moments."]}}], "other_sorts_that_were_searched": [{"sort": "scission of its Mo–cht bond", "equation": "Mo(cht)(CO)₃ → Mo(CO)₃* + cht*", "outcome": "The potential ranked it behind those above, so DFT didn't follow it."}], "rates": {"about": "Rates are by transition-state theory, from each named method's energies on r²SCAN+rVV10's structures, with a value for each temperature. The spread is the range of the methods' logarithms. rev-vdW-DF2 and optB88-vdW are close kin, so their agreement shows little. Gases are ideal, with their translation, rigid rotation, symmetry number and spin. Calculated vibrations are r²SCAN+rVV10's harmonic ones, of the whole molecule and of the surface's light atoms that it engages. A small imaginary one counts as real, and any under 50 cm⁻¹ is raised to that. Every site is taken to cover 0.2 nm², to match the calculated one, to ignore its neighbours and to trap each molecule that strikes it while it's empty. Desorption follows from that by detailed balance. “At once” marks a constant over kT/h, about 10¹³ s⁻¹, where this theory fails and no spread is given. A reaction's rate is how fast an unreacted site is converted for good, if that were its only reaction. A product can fall back until its by-product leaves, or until a further step uses it up, which is assumed to take a second. Only the time that a site spends unreacted is counted, so a rate can exceed that step's. An H atom that splits off an arriving molecule on a metal is assumed not to return. The rate includes the wait for a molecule, so it can't exceed the collisions, and methods that all reach that limit may still differ on the barrier. Tunnelling, other conformers and a weakly bound molecule's free gliding are left out, so the spread isn't the whole error. These are single steps on an ideal face, and not rates of growth.", "celsius": [150, 250, 350, 450], "gas_pressure_Pa": 10, "log10_collisions_with_a_site_per_second": [4.2, 4.1, 4.1, 4.1], "the_whole_molecule": {"vibrations": "calculated", "entropy_of_adsorption_J_per_mol_K_at_250_C_and_1_bar": -233, "desorption": {"log10_prefactor_per_second_at_250_C": 20.1, "arrhenius_activation_energy_eV_at_250_C": {"r²SCAN+rVV10": 3.2, "rev-vdW-DF2": 2.97, "optB88-vdW": 2.98}, "log10_rate_constant_per_second": {"r²SCAN+rVV10": [-18.0, -10.7, -5.8, -2.2], "rev-vdW-DF2": [-15.3, -8.5, -4.0, -0.7], "optB88-vdW": [-15.4, -8.6, -4.0, -0.7], "spread": [2.7, 2.2, 1.8, 1.5]}}, "log10_share_of_sites_taken_if_it_did_not_react": {"r²SCAN+rVV10": [0.0, 0.0, 0.0, 0.0], "rev-vdW-DF2": [0.0, 0.0, 0.0, 0.0], "optB88-vdW": [0.0, 0.0, 0.0, 0.0], "spread": [0.0, 0.0, 0.0, 0.0]}}, "reactions": [{"equation": "Mo(cht)(CO)₃ → C₁₀H₇MoO₃* + H*, by C–H scission", "note": "An approximate top stands in for its transition state, so its rate is rough. By r²SCAN+rVV10 at 150 °C its H could return within a second, so its rate holds only if that H is carried off.", "vibrations": "calculated", "over_its_transition_state_from_the_bound_molecule": {"log10_prefactor_per_second_at_250_C": 12.3, "arrhenius_activation_energy_eV_at_250_C": {"r²SCAN+rVV10": 0.61, "rev-vdW-DF2": 0.51, "optB88-vdW": 0.71}, "log10_rate_constant_per_second": {"r²SCAN+rVV10": [5.1, 6.4, 7.4, 8.1], "rev-vdW-DF2": [6.2, 7.3, 8.1, 8.7], "optB88-vdW": [3.8, 5.4, 6.5, 7.3], "spread": [2.4, 1.9, 1.6, 1.4]}}, "log10_reverse_rate_constant_per_second": {"r²SCAN+rVV10": [9.6, 10.2, 10.6, 11.0], "rev-vdW-DF2": [10.0, 10.5, 10.9, 11.2], "optB88-vdW": [8.9, 9.6, 10.1, 10.5], "spread": [1.1, 0.9, 0.8, 0.7]}, "log10_chance_that_a_colliding_molecule_reacts_before_it_leaves": {"r²SCAN+rVV10": [0.0, 0.0, 0.0, 0.0], "rev-vdW-DF2": [0.0, 0.0, 0.0, 0.0], "optB88-vdW": [0.0, 0.0, 0.0, 0.0], "spread": [0.0, 0.0, 0.0, 0.0]}}, {"equation": "Mo(cht)(CO)₃ → Mo(cht)(CO)₂* + CO*", "note": "By r²SCAN+rVV10 at 250 °C its product mostly falls back, so its rate rests on the assumed further step, and would be higher if that is quicker, as when its parts move apart on the metal or one of them desorbs.", "vibrations": "calculated", "over_its_transition_state_from_the_bound_molecule": {"log10_prefactor_per_second_at_250_C": 13.3, "log10_rate_constant_per_second": {"r²SCAN+rVV10": [9.3, 10.1, 10.6, 11.0], "rev-vdW-DF2": [10.2, 10.8, 11.2, 11.5], "optB88-vdW": [10.1, 10.7, 11.1, 11.4], "spread": [0.9, 0.7, 0.6, 0.5]}}}]}, "notes_on_the_results": {"doubts": ["This four-layer slab takes a slight (2×1) distortion, which is calculated and not a measured one.", "The face has rearranged under the bound molecule, in that 1 of its Si–Si bonds parted. The binding includes that, and no barrier to it was searched for.", "The bound molecule has a bond far longer than in the gas (Mo–C, by 79%), so it's only loosely called whole. Its binding, and the barriers that count from it, are those of a molecule that has already opened or partly come apart."]}, "run_times": ["placing of the adsorbate's starts, by geometry alone: 6 s on 4 vCPUs (Intel Xeon).", "relaxations with a learned potential, and not DFT, 2 runs (118 atoms): 2 to 44 s each on one shared H100.", "anneals by molecular dynamics, and relaxations with a learned potential, and not DFT, 3 runs (118 atoms): 34 to 69 s each on one shared H100.", "search for poses with the learned potential PET-MAD-S 1.6.0 and D3 (118 atoms): 1,431 s on 16 vCPUs (AMD EPYC).", "r²SCAN+rVV10 relaxation, with the learned potential PET-MAD choosing the steps, 11 runs (96 to 118 atoms): 240 to 1,274 s each on 16 vCPUs (AMD EPYC, Intel Xeon).", "r²SCAN+rVV10 single point, with a search for lower electronic states, 12 runs (96 to 118 atoms): 984 to 3,799 s each on 16 vCPUs (AMD EPYC, Intel Xeon).", "r²SCAN+rVV10 relaxation of a molecule in the DFT code, with the learned potential PET-MAD choosing the steps (22 atoms): 38 s on 16 vCPUs (AMD EPYC).", "r²SCAN+rVV10 single point of a molecule in the DFT code, with a search for lower electronic states (22 atoms): 77 s on 16 vCPUs (AMD EPYC).", "search for the step's paths with the learned potential PET-MAD and D3(BJ), 3 runs (118 atoms): 1,021 to 9,229 s each on 32 vCPUs (Intel Xeon).", "r²SCAN+rVV10 search for saddles and their ends in the DFT code, with the learned potential PET-MAD choosing the steps, 2 runs (118 atoms): 5,911 to 8,495 s each on 32 vCPUs (AMD EPYC, Intel Xeon).", "a run of the DFT code that needed more memory (118 atoms): 3,082 s on 16 vCPUs (Intel Xeon).", "r²SCAN+rVV10 single point, with a search for lower electronic states (118 atoms): 751 s on 32 vCPUs (AMD EPYC).", "rev-vdW-DF2 single point of a molecule in the DFT code, with a search for lower electronic states (22 atoms): 23 s on 16 vCPUs (AMD EPYC).", "optB88-vdW single point of a molecule in the DFT code, with a search for lower electronic states (22 atoms): 21 s on 16 vCPUs (AMD EPYC).", "RPBE single point of a molecule in the DFT code, with a search for lower electronic states (22 atoms): 19 s on 16 vCPUs (AMD EPYC).", "rev-vdW-DF2 single point, with a search for lower electronic states, 5 runs (96 to 118 atoms): 529 to 1,518 s each on 16 vCPUs (AMD EPYC, Intel Xeon).", "optB88-vdW single point, with a search for lower electronic states, 5 runs (96 to 118 atoms): 662 to 933 s each on 16 vCPUs (AMD EPYC, Intel Xeon).", "RPBE single point, with a search for lower electronic states, 5 runs (96 to 118 atoms): 424 to 744 s each on 16 vCPUs (AMD EPYC).", "rev-vdW-DF2 single points on 3 structures in the DFT code, with a search for lower electronic states (118 atoms): 2,018 s on 32 vCPUs (Intel Xeon).", "optB88-vdW single points on 3 structures in the DFT code, with a search for lower electronic states (118 atoms): 2,112 s on 32 vCPUs (Intel Xeon).", "RPBE single points on 3 structures in the DFT code, with a search for lower electronic states (118 atoms): 704 s on 32 vCPUs (AMD EPYC).", "rev-vdW-DF2 single points on 3 structures in the DFT code, with a search for lower electronic states (118 atoms): 1,712 s on 16 vCPUs (AMD EPYC).", "optB88-vdW single points on 3 structures in the DFT code, with a search for lower electronic states (118 atoms): 1,502 s on 16 vCPUs (AMD EPYC).", "RPBE single points on 3 structures in the DFT code, with a search for lower electronic states (118 atoms): 1,927 s on 16 vCPUs (Intel Xeon).", "r²SCAN+rVV10 force constants by finite differences in the DFT code, 51 runs (22 to 118 atoms): 792 to 6,241 s each on 16 vCPUs (AMD EPYC, Intel Xeon)."]}